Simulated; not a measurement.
{"formula": "Li3Mg2TaO6", "space_group": "C2/m", "property": "orbital make-up of the electronic states", "method": {"name": "r²SCAN, with Löwdin's projections of the states", "program": "our DFT code", "known_error": "In our tests on 61 crystals, our DFT code and VASP agreed within 0.05 eV on a centre and 1 point on a share nine times in ten, but another choice of orbitals often changes a share by 10 to 60% of itself, and typically moves a centre by 0.1 eV, or by 0.3 for an early metal's d and 0.7 for a metal's p."}, "notes": ["Our DFT code projects the states on free atoms' orbitals, made orthogonal by Löwdin's method, and our own script averages over energy, so counts and shares are approximate.", "A shell's centre is the mean energy of the middle 80% of its filled states, over all its element's atoms, and its marks are the means around their 10% and 90% points. Its count includes its share of the bonds, so a formally empty shell has one too.", "What a shell has below the lowest energy that is counted, as in the 2s bands of N, O and F, is left out, so its count can be short.", "Energies are from the valence-band top, and states are counted down to −12 eV. A shell may have gaps between its marks, so its centre is a mean and needn't be a level. Weight in a distant band can pull a mark far out, and the centre too.", "The shares of the highest filled and the lowest empty state are means over any states that are degenerate with them. Those within 0.3 eV can differ, since a flatter band nearby can outweigh that state.", "The rest of the states lies in shells that aren't named, such as most elements' outer s, or in no orbital, as between the atoms. Most metals' empty p shells aren't projected on, so their neighbours' counts and shares take in part of that weight.", "These states are calculated without spin–orbit coupling, which would split Ta 5d.", "The remaining notes are on the crystal's structure and ground state.", "In a wide-gap oxide of Ti, V, Nb, Ta, Mo or W, the gap in r²SCAN is typically 0 to 15% below the measured edge of absorption, by our tests."], "structure": {"cell": {"a": 5.189, "b": 8.977, "c": 5.14, "beta": 109.77}, "sites": [["Li", "2a", 0, 0, 0], ["Li", "4g", 0, 0.3282, 0], ["Mg", "4h", 0, 0.1664, 0.5], ["Ta", "2d", 0, 0.5, 0.5], ["O", "4i", 0.2563, 0, 0.7268], ["O", "8j", 0.2365, 0.3399, 0.7304]], "relaxed_in": "r²SCAN", "starting_structure": "a calculated one from the Alexandria database"}, "values": {"filled_shells": {"Ta 5d": {"electrons_per_atom": 2.4, "centre_eV": -3.55, "lower_mark_eV": -4.4, "upper_mark_eV": -2.2}, "O 2p": {"electrons_per_atom": 5.2, "centre_eV": -1.86, "lower_mark_eV": -3.9, "upper_mark_eV": -0.4}}, "shares_within_0.3_eV_of_the_valence_band_top_percent": {"O 2p": 98, "the rest": 2}, "shares_within_0.3_eV_of_the_conduction_band_bottom_percent": {"Ta 5d": 71, "O 2p": 19, "the rest": 10}, "shares_of_the_highest_filled_state_percent": {"O 2p": 99, "the rest": 1}, "shares_of_the_lowest_empty_state_percent": {"Ta 5d": 71, "O 2p": 17, "the rest": 11}}, "ground_state": {"method": "r²SCAN", "program": "our DFT code", "energy_above_hull_meV_per_atom": 16, "magnetic_order": "none"}, "run_times": {"this_property": ["Our DFT code, r²SCAN single point with density of states (12 atoms, 180 k-points, 2,028-point k-mesh for the density of states): 25 s on 16 vCPUs (Intel Xeon)."]}}